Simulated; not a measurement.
{"formula": "FePt4ZnGa2", "space_group": "P4/mmm", "property": "plasma frequency and Fermi velocity", "method": {"name": "r²SCAN", "program": "The DFT code and BoltzTraP2 26.3.1", "known_error": "In our tests on 28 metals, its plasma frequencies missed the measured ones by 13% in the median and were mostly too high, most of all in the magnets Fe and FeSn, at 1.7 and 2.6 times the measured."}, "notes": ["BoltzTraP2 interpolated the bands from 234 irreducible k-points. The sums over the Fermi surface are at 300 K, without spin–orbit coupling. The plasma frequency is Drude's, unscreened. All electrons are taken to have one mean free path λ, which isn't calculated. Correlations that make electrons heavier are left out.", "These are the figures of the magnetic order that is given, and can change much with that order.", "The remaining notes are on the crystal's structure and ground state.", "r²SCAN puts the magnetic metals Cr, Fe and Co too low in energy beside many of their compounds, so one that has been made can seem unstable, most of all where that element is among its competing phases.", "r²SCAN can give a metal moments that are too large, or that the real one lacks, and can choose the wrong order."], "values": {"plasma_frequency_eV": 5.35, "rms_fermi_velocity_1e5_m_per_s": 7.73, "resistivity_times_mean_free_path_1e-16_ohm_m2": 13.9, "lowest_plasma_frequency_eV": 2.93, "highest_plasma_frequency_eV": 6.21, "resistivity_times_mean_free_path_along_best_axis_1e-16_ohm_m2": 10.6, "resistivity_times_mean_free_path_along_worst_axis_1e-16_ohm_m2": 36.7}, "structure": {"cell": {"a": 4.544, "c": 5.597}, "sites": [["Fe", "1a", 0, 0, 0], ["Pt", "4i", 0, 0.5, 0.2476], ["Zn", "1d", 0.5, 0.5, 0.5], ["Ga", "1b", 0, 0, 0.5], ["Ga", "1c", 0.5, 0.5, 0]], "relaxed_in": "r²SCAN", "starting_structure": "a calculated one from the Open Quantum Materials Database"}, "ground_state": {"method": "r²SCAN", "program": "dft", "energy_above_hull_meV_per_atom": 69, "magnetic_order": "antiferromagnetic"}, "notes_on_the_results": {"notes": ["The plasma frequency is 6.21 eV in the ab plane and 2.93 along c, with a root mean square of 5.35. On their own k-mesh, these sums have 0.26 states per eV and atom at the Fermi level.", "The resistivity times λ is 10.6 × 10⁻¹⁶ Ω m² in the ab plane and 36.7 along c, with a harmonic mean of 13.9."]}, "run_times": {"this_property": ["r²SCAN single point with band energies, 5 runs (16 atoms, 384 k-points, spin-polarised): from 23 s (bands at 42 k-points) to 73 s (bands at 320 k-points) on 16 vCPUs, summing to 4.0 min.", "BoltzTraP2, band interpolation and Boltzmann transport, 3 runs (16 atoms, 18 bands): from 8 s (42 irreducible k-points) to 10 s (234 irreducible k-points) on 4 vCPUs (AMD EPYC), summing to 27 s.", "Together these used 66 vCPU-minutes."]}}